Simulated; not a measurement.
{"material": "amorphous La₃₁Zr₃₁Y₂₀Ta₁₈ oxide", "family": "amorphous high-κ oxides", "design": {"base": "Zr", "second": "La", "second_percent": 31, "third": "Y", "third_percent": 20, "fourth": "Ta", "fourth_percent": 18, "nitrogen": 0}, "nominal_atomic_percent": {"La": 10.93, "O": 64.73, "Ta": 6.35, "Y": 7.05, "Zr": 10.93}, "method": "One cell of this glass, which learned potentials quenched from the melt and DFT then relaxed. One cell's values scatter about the glass's. Springs kept the hot anions from pairing. So fast a quench leaves more disorder than a real glass has, and the composition may really crystallise or unmix. VASP then calculated the cells in r²SCAN+rVV10 at one k-point, without spin. A cell counts as relaxed if no force is over 0.15 eV/Å. A learned potential proposes how the ions follow a strain or a field, and directions in which it slides are pinned. That can leave one cell's modulus a fifth too high. The moduli are Voigt's averages, an upper bound. Neighbours are counted within 1.32 times the cation's usual distance to its three nearest anions, and their means are over the cations. The mean bond length averages each kind of bond's median. The formation energy is from the elements' crystals and molecules, whose runs had their own cutoff and k-meshes, with no correction. The electrons' responses are plain r²SCAN's. The spectrum is of independent electrons on a finer mesh, with the empty bands raised by HSE06's shift. Tauc's line is fitted where α is 30,000 to 200,000 per cm, and no gap is given where it ends well below the cells' lowest transitions. The index is at 633 nm, from ε∞ in a finite field, with that spectrum's dispersion.", "check_against_measurements": {"summary": "Against measurements on dense films and bulk glasses of oxides and oxynitrides, this method's mean error, and its root-mean-square error in a change, were: density 1% low and 5% (45 cases); Young's modulus 18% low and 21% (29 cases); index 1% high and 3% (34 cases); dielectric constant κ 3% low and 37% (76 cases); Tauc gap 13% low and 23% (31 cases, and 1 with no value). Over amorphous materials of all sorts, they were 1% high and 2% for 50 bond lengths, and 1% high and 13% for 53 coordination numbers. No formation energy or thermal conductivity was compared.", "properties": {"density": {"bar": "met", "least_change_taken_as_resolved": "12%"}, "Young's modulus": {"bar": "missed, with an error in a change of 21% (23% among films), against a bar of 11% and 64% for predicting no change", "least_change_taken_as_resolved": "26%"}, "refractive index": {"bar": "missed, with an error in a change of 4.1% among films, against a bar of 3.5% and 19% for predicting no change", "least_change_taken_as_resolved": "7%"}, "dielectric constant κ": {"bar": "missed, with an error in a change of 37% (45% among films), against a bar of 15% and 90% for predicting no change", "least_change_taken_as_resolved": "57%"}, "Tauc gap": {"bar": "missed, with an error in a change of 23%, against a bar of 9% and 39% for predicting no change", "least_change_taken_as_resolved": "26%"}, "mean bond length": {"bar": "missed, with an error in a change of 2.7% among films, against a bar of 2% and 22% for predicting no change", "least_change_taken_as_resolved": "4%"}, "mean coordination number": {"bar": "missed, with an error in a change of 13% (15% among films), against a bar of 10% and 69% for predicting no change", "least_change_taken_as_resolved": "17%"}}}, "known_limit": "In the comparison with measurements, five of nine films with much La or Zr had a calculated κ of 1.6 to 1.8 times the measured one, though two of LaLuO₃ had a third too little. So a rise in κ that comes from adding either may not be real.", "atoms_in_the_cell": {"La": 10, "O": 65, "Ta": 7, "Y": 7, "Zr": 11}, "density_g_per_cm3": 6.128, "youngs_modulus_gpa": 96.802, "mean_coordination": 6.4, "mean_bond_length_angstrom": 2.249, "formation_energy_ev_per_atom": -3.602, "static_dielectric_constant": 21.42, "refractive_index": 2.07, "tauc_gap_ev": 5.09, "bulk_modulus_gpa": 85.162, "shear_modulus_gpa": 36.932, "electronic_dielectric_constant": 4.144, "hse06_gap_between_levels_at_gamma_ev": 4.775, "failures": [], "structure_from_the_learned_potential": {"cubic_cell_side_angstrom": 11.342, "positions_angstrom": {"La": [[1.236, 6.77, 0.265], [10.829, 3.94, 11.059], [9.313, 8.127, 5.755], [4.954, 1.063, 0.197], [0.713, 2.292, 2.943], [5.51, 5.213, 5.347], [3.048, 11.084, 7.641], [9.547, 0.334, 0.484], [7.515, 11.048, 8.714], [3.676, 7.794, 2.902]], "O": [[4.836, 10.26, 10.503], [7.631, 9.238, 7.019], [0.182, 1.805, 0.648], [9.367, 2.09, 10.128], [2.585, 0.317, 0.894], [9.287, 7.485, 3.522], [8.693, 4.82, 9.884], [10.685, 5.876, 5.973], [8.709, 1.266, 3.143], [10.722, 1.973, 4.924], [3.38, 6.978, 9.233], [10.252, 6.417, 0.716], [5.028, 6.827, 6.863], [5.796, 2.003, 4.134], [0.795, 0.245, 8.682], [6.182, 5.0, 0.315], [4.67, 5.474, 2.716], [3.377, 5.743, 0.414], [3.893, 3.06, 0.871], [2.201, 0.464, 5.338], [7.408, 6.374, 6.334], [3.285, 6.764, 5.021], [9.723, 10.654, 9.453], [5.907, 7.842, 2.456], [0.556, 3.251, 6.871], [6.537, 6.122, 9.098], [6.256, 2.107, 9.594], [9.083, 6.876, 8.113], [0.368, 4.378, 4.173], [2.11, 9.367, 9.267], [11.199, 8.925, 7.537], [6.808, 2.18, 1.569], [4.801, 1.089, 6.968], [2.462, 9.738, 3.132], [7.199, 5.165, 3.228], [7.837, 7.149, 0.974], [0.878, 2.763, 9.543], [0.74, 5.463, 9.594], [4.054, 4.144, 9.216], [3.761, 3.611, 6.537], [0.169, 8.599, 1.703], [8.817, 3.727, 4.743], [5.102, 7.689, 11.095], [2.562, 9.275, 6.173], [9.119, 3.62, 1.376], [7.394, 11.286, 11.043], [8.938, 0.817, 7.052], [1.779, 6.153, 6.991], [2.867, 3.235, 3.453], [1.314, 4.196, 1.309], [0.407, 11.166, 2.768], [7.601, 10.794, 4.604], [10.924, 8.05, 10.026], [3.336, 1.285, 9.559], [10.543, 10.305, 5.179], [4.632, 9.004, 8.213], [1.936, 6.284, 2.758], [5.641, 10.774, 1.939], [9.481, 3.762, 7.382], [0.456, 10.593, 11.149], [2.669, 8.78, 0.53], [0.594, 8.052, 4.704], [7.323, 8.708, 9.693], [6.445, 3.889, 7.167], [8.859, 9.491, 1.267]], "Ta": [[3.132, 4.374, 1.861], [1.479, 10.233, 1.509], [10.517, 3.891, 5.616], [6.41, 6.12, 1.869], [3.783, 8.777, 10.16], [0.004, 9.749, 9.211], [9.723, 7.904, 1.825]], "Y": [[7.593, 3.202, 10.961], [8.714, 7.0, 10.268], [6.647, 9.301, 0.51], [2.033, 4.18, 8.18], [3.798, 2.0, 5.062], [10.502, 1.881, 8.202], [11.256, 6.739, 8.067]], "Zr": [[1.261, 6.221, 4.721], [6.527, 7.88, 7.888], [8.043, 3.245, 2.921], [1.203, 10.067, 4.754], [8.019, 5.049, 7.823], [1.536, 1.119, 10.501], [6.701, 0.509, 3.203], [4.768, 5.725, 10.226], [3.252, 7.585, 7.043], [9.289, 0.476, 5.12], [5.074, 2.744, 8.078]]}}, "structure_relaxed_by_dft": {"cubic_cell_side_angstrom": 11.298, "positions_angstrom": {"La": [[1.229, 6.77, 0.227], [10.745, 3.932, 11.054], [9.239, 8.161, 5.709], [4.919, 1.063, 0.218], [0.748, 2.26, 2.931], [5.448, 5.183, 5.349], [3.063, 11.035, 7.594], [9.501, 0.349, 0.531], [7.434, 11.032, 8.693], [3.672, 7.784, 2.836]], "O": [[4.823, 10.287, 10.37], [7.534, 9.237, 6.967], [0.169, 1.8, 0.641], [9.291, 2.089, 10.094], [2.559, 0.38, 0.884], [9.268, 7.417, 3.519], [8.655, 4.8, 9.83], [10.639, 5.843, 5.92], [8.708, 1.204, 3.067], [10.741, 1.931, 4.9], [3.336, 6.983, 9.244], [10.217, 6.373, 0.714], [4.98, 6.715, 6.929], [5.936, 1.984, 4.118], [0.806, 0.265, 8.611], [6.184, 5.01, 0.349], [4.688, 5.442, 2.721], [3.382, 5.806, 0.459], [3.917, 3.137, 0.758], [2.258, 0.465, 5.298], [7.344, 6.353, 6.293], [3.298, 6.751, 5.008], [9.684, 10.662, 9.377], [5.935, 7.806, 2.56], [0.551, 3.229, 6.849], [6.528, 6.118, 9.11], [6.21, 2.059, 9.583], [9.004, 6.887, 8.057], [0.368, 4.349, 4.135], [2.09, 9.366, 9.244], [11.163, 8.872, 7.48], [6.749, 2.111, 1.54], [4.858, 1.041, 6.934], [2.463, 9.729, 3.11], [7.202, 5.122, 3.295], [7.822, 7.147, 0.987], [0.826, 2.77, 9.507], [0.722, 5.446, 9.563], [4.05, 4.195, 9.161], [3.741, 3.528, 6.495], [0.174, 8.587, 1.667], [8.773, 3.548, 4.76], [5.078, 7.7, 11.098], [2.54, 9.24, 6.154], [9.002, 3.59, 1.387], [7.351, 11.247, 11.054], [8.852, 0.839, 7.007], [1.764, 6.104, 6.964], [2.935, 3.173, 3.401], [1.321, 4.162, 1.281], [0.376, 11.124, 2.752], [7.636, 10.646, 4.522], [10.863, 8.035, 9.981], [3.312, 1.415, 9.419], [10.505, 10.288, 5.194], [4.599, 8.96, 8.16], [1.979, 6.205, 2.744], [5.547, 10.682, 1.952], [9.453, 3.764, 7.36], [0.466, 10.575, 11.075], [2.671, 8.787, 0.533], [0.614, 8.027, 4.634], [7.283, 8.694, 9.651], [6.407, 3.853, 7.192], [8.802, 9.483, 1.339]], "Ta": [[3.128, 4.375, 1.846], [1.464, 10.203, 1.49], [10.488, 3.848, 5.594], [6.423, 6.096, 1.936], [3.772, 8.77, 10.114], [0.002, 9.73, 9.152], [9.675, 7.866, 1.822]], "Y": [[7.533, 3.193, 10.928], [8.659, 6.972, 10.222], [6.632, 9.27, 0.514], [2.02, 4.143, 8.179], [3.879, 1.936, 5.02], [10.422, 1.857, 8.184], [11.18, 6.692, 8.019]], "Zr": [[1.261, 6.188, 4.695], [6.499, 7.839, 7.852], [7.932, 3.173, 2.952], [1.201, 10.032, 4.742], [7.97, 5.022, 7.786], [1.53, 1.145, 10.438], [6.718, 0.421, 3.149], [4.763, 5.721, 10.226], [3.227, 7.546, 7.025], [9.248, 0.497, 5.088], [5.01, 2.695, 8.085]]}}, "run_times": ["melt and quench on the learned potential PET-MAD-S 1.6 (with VASP's single points, to correct its pressure), 6 runs (96 to 100 atoms): 5,283 to 7,937 s each on 4 vCPUs (AMD EPYC, Intel Xeon).", "r²SCAN+rVV10 relaxation in VASP, 6 runs (96 to 100 atoms): 491 to 1,567 s each on 16 vCPUs (AMD EPYC, Intel Xeon).", "r²SCAN response to a field in VASP, 4 runs (99 to 100 atoms): 3,321 to 5,144 s each on 16 vCPUs (AMD EPYC, Intel Xeon).", "r²SCAN+rVV10 force constants in VASP, 4 runs (99 to 100 atoms): 675 to 1,147 s each on 16 vCPUs (AMD EPYC).", "r²SCAN+rVV10 elastic constants in VASP, 5 runs (96 to 100 atoms): 981 to 1,825 s each on 16 vCPUs (AMD EPYC, Intel Xeon).", "HSE06 levels in VASP, 4 runs (99 to 100 atoms): 418 to 661 s each on 16 vCPUs (AMD EPYC).", "r²SCAN optical spectrum in VASP, 4 runs (99 to 100 atoms): 1,320 to 1,653 s each on 16 vCPUs (AMD EPYC, Intel Xeon).", "r²SCAN response to a field in VASP (again, by damped steps, as the Born charges had missed their sum rule) (99 atoms): 3,308 s on 16 vCPUs (AMD EPYC).", "r²SCAN+rVV10 elastic constants in VASP, with no result: 2,254 s on 16 vCPUs (Intel Xeon)."]}